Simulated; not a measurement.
{"material": "amorphous ZrO₂ on Si", "family": "amorphous insulators on silicon, germanium and other cubic channels", "design": {"channel": "Si", "host": "Zr", "guest": null, "share": 0.1, "nitrogen": 0}, "what": "one periodic stack of amorphous ZrO₂ and Si(001), with two interfaces", "formula": "Zr37O90Si88", "method": "A stack is periodic, with two abrupt interfaces on Si(001), and has no native oxide, interlayer, hydrogen or fixed charge. The insulator has just enough extra anions to take the electrons of the faces' cut bonds. The insulator was melted and quenched between the faces by the learned potential PET-MAD, with every mass set to 25 u, under restraints that keep the channel whole, its back bonds free of anions, the anions apart and the film unpolarised. Then r²SCAN relaxed it for up to about eight steps at one k-point, with the channel's inner planes held, and lined up the two sides by the potentials at their atoms. The insulator's edges are medians over 6 cells of the glass alone, which PET-MAD quenched and r²SCAN relaxed. They are from PBE0 with 1/ε∞ of exact exchange, in one snapshot of PET-MAD's zero-point and 300 K vibrations. The channel's edges are HSE06's at r²SCAN's lattice, with the valence edge raised as spin–orbit coupling raises r²SCAN's. The code is our DFT code, but for the channel's lattice and spin–orbit shift and the glass's ε∞, which are VASP's.", "check_against_measurements": {"summary": "This method failed its check, against internal photoemission from one group on 12 channels and photoemission from seven groups on silicon. Between channels, a change in the insulator's conduction edge over the channel's valence edge was 0.68 eV off (root mean square), where 0.5 was allowed and predicting no change gives 0.70. A change of insulator was 0.69 eV off for electrons, against 0.64, and 0.87 for holes, against 0.92. Without silica, both were about twice as far off as predicting no change. Against internal photoemission, the conduction edges of insulators other than silica lay 0.5 eV too low on silicon, on average, and 0.5 eV too high on germanium. Barriers for holes were 0.7 eV too high on average, and Al₂O₃'s and HfO₂'s on silicon 0.9 to 2.3 eV too high. Nine of the alloy channels weren't compared, SiGe among them. The channel's gap, which the barrier for electrons subtracts, is unchecked, as are the density, the permittivity and the bonds.", "properties": {}}, "caveats": ["The potential feels no long-range field, and it sets where the ions near the interface end up, and so the interface's dipole. Melting eight pairs again in r²SCAN moved their mean barriers by up to 0.7 eV, and the standard errors leave that out.", "A stack has a gap if r²SCAN gives it over 0.3 eV at its one k-point. The others are averaged in, and the mean is unsound if they are the majority.", "By our own rule, a cell is partly crystallised if its cations' strongest Bragg peak is over half a perfect crystal's. Glassy ones have 0.15 to 0.4 of it, and some lie between.", "The hybrid's gaps of these glasses can miss those of real films by about 2 eV either way. Silica's is 9.9 eV against a measured 8.9 (Afanas'ev and Stesmans, 2000)."], "why_null": "On silicon, melts by this potential put the conduction edges of Al₂O₃, AlN and ZrO₂ 0.9 to 1.7 eV below those from internal photoemission, so such melts' barriers are left null where the cations are mostly Al or mostly Zr.", "against_photoemission": "In this design's mean, the insulator's conduction edge over the channel's valence edge is 0.84 eV below the median of 3 series of measurements (whose values span 1.0 eV), and the barrier for holes is 0.49 eV above the median of 3 series of measurements (whose values span 0.6 eV).", "this_stack": {"electron_barrier_ev": null, "hole_barrier_ev": null, "r2scan_gap_at_one_k_point_ev": 1.279}, "mean_of_all_stacks": {"electron_barrier_ev": null, "hole_barrier_ev": null, "percent_with_a_gap": 100.0}, "partly_crystallised": false, "strongest_bragg_peak_of_the_cations": 0.29, "mean_atom_of_the_channel_faces": {"bonds_to_insulator_anions": 2.0, "bonds_to_insulator_cations": 0.0, "bonds_along_the_face": 0.0, "share_with_under_four_bonds": 0.0}, "largest_force_left_ev_angstrom": 0.171, "quench_ps": 13.8, "structure_from_learned_potential": {"lattice_angstrom": [[10.88, 0.0, 0.0], [0.0, 10.88, 0.0], [0.0, 0.0, 29.822]], "sites_fractional": [["Si", 0.0203, 0.0252, 0.4575], ["Si", 0.2294, 0.2333, 0.4563], ["Si", 0.016, 0.5265, 0.4601], ["Si", 0.2112, 0.75, 0.4606], ["Si", 0.5219, 0.0379, 0.4531], ["Si", 0.7409, 0.2366, 0.4553], ["Si", 0.5235, 0.52, 0.4475], ["Si", 0.7249, 0.7392, 0.4509], ["Si", 0.1213, 0.3809, 0.4137], ["Si", 0.3732, 0.1337, 0.4091], ["Si", 0.1193, 0.8823, 0.4091], ["Si", 0.3668, 0.6378, 0.4143], ["Si", 0.6346, 0.3757, 0.4075], ["Si", 0.8781, 0.127, 0.4106], ["Si", 0.6178, 0.883, 0.4088], ["Si", 0.8746, 0.6271, 0.4113], ["Si", 0.0018, 0.2541, 0.3657], ["Si", 0.2524, 0.0014, 0.3647], ["Si", 0.9981, 0.7521, 0.3648], ["Si", 0.2505, 0.5024, 0.3672], ["Si", 0.501, 0.2542, 0.3639], ["Si", 0.7532, 0.0009, 0.3649], ["Si", 0.4955, 0.7521, 0.3653], ["Si", 0.7557, 0.5033, 0.3637], ["Si", 0.125, 0.125, 0.3192], ["Si", 0.375, 0.375, 0.3192], ["Si", 0.125, 0.625, 0.3192], ["Si", 0.375, 0.875, 0.3192], ["Si", 0.625, 0.125, 0.3192], ["Si", 0.875, 0.375, 0.3192], ["Si", 0.625, 0.625, 0.3192], ["Si", 0.875, 0.875, 0.3192], ["Si", 0.0, 0.0, 0.2736], ["Si", 0.25, 0.25, 0.2736], ["Si", 0.0, 0.5, 0.2736], ["Si", 0.25, 0.75, 0.2736], ["Si", 0.5, 0.0, 0.2736], ["Si", 0.75, 0.25, 0.2736], ["Si", 0.5, 0.5, 0.2736], ["Si", 0.75, 0.75, 0.2736], ["Si", 0.125, 0.375, 0.228], ["Si", 0.375, 0.125, 0.228], ["Si", 0.125, 0.875, 0.228], ["Si", 0.375, 0.625, 0.228], ["Si", 0.625, 0.375, 0.228], ["Si", 0.875, 0.125, 0.228], ["Si", 0.625, 0.875, 0.228], ["Si", 0.875, 0.625, 0.228], ["Si", 0.0, 0.25, 0.1824], ["Si", 0.25, 0.0, 0.1824], ["Si", 0.0, 0.75, 0.1824], ["Si", 0.25, 0.5, 0.1824], ["Si", 0.5, 0.25, 0.1824], ["Si", 0.75, 0.0, 0.1824], ["Si", 0.5, 0.75, 0.1824], ["Si", 0.75, 0.5, 0.1824], ["Si", 0.125, 0.125, 0.1368], ["Si", 0.375, 0.375, 0.1368], ["Si", 0.125, 0.625, 0.1368], ["Si", 0.375, 0.875, 0.1368], ["Si", 0.625, 0.125, 0.1368], ["Si", 0.875, 0.375, 0.1368], ["Si", 0.625, 0.625, 0.1368], ["Si", 0.875, 0.875, 0.1368], ["Si", 0.0066, 0.9975, 0.0912], ["Si", 0.2474, 0.2505, 0.0881], ["Si", 0.0021, 0.4973, 0.0897], ["Si", 0.2533, 0.7505, 0.0888], ["Si", 0.4971, 0.0018, 0.0886], ["Si", 0.7497, 0.2503, 0.0898], ["Si", 0.5018, 0.4991, 0.0898], ["Si", 0.7462, 0.7536, 0.0933], ["Si", 0.121, 0.3748, 0.0389], ["Si", 0.3726, 0.1248, 0.0403], ["Si", 0.1337, 0.8794, 0.0421], ["Si", 0.3844, 0.6306, 0.0425], ["Si", 0.6235, 0.3709, 0.0423], ["Si", 0.8816, 0.124, 0.0472], ["Si", 0.6243, 0.8723, 0.0449], ["Si", 0.8739, 0.6316, 0.05], ["Si", 0.0125, 0.2191, 0.9934], ["Si", 0.2334, 0.0217, 0.9899], ["Si", 0.9787, 0.7727, 0.004], ["Si", 0.2773, 0.4863, 0.9993], ["Si", 0.4754, 0.269, 0.9934], ["Si", 0.7759, 0.9768, 0.0052], ["Si", 0.5343, 0.7313, 0.9931], ["Si", 0.736, 0.5247, 0.0047], ["O", 0.9636, 0.4782, 0.5075], ["O", 0.2883, 0.0473, 0.6822], ["O", 0.4934, 0.3103, 0.7263], ["O", 0.3864, 0.8648, 0.7196], ["O", 0.6034, 0.6061, 0.768], ["Zr", 0.7431, 0.5743, 0.6238], ["O", 0.493, 0.4132, 0.8208], ["O", 0.6308, 0.1374, 0.4637], ["O", 0.3518, 0.0154, 0.5973], ["O", 0.0099, 0.4697, 0.8947], ["O", 0.404, 0.2072, 0.8508], ["Zr", 0.6429, 0.0232, 0.8091], ["O", 0.2195, 0.8304, 0.5065], ["O", 0.655, 0.2028, 0.8282], ["Zr", 0.1212, 0.3202, 0.7408], ["O", 0.4638, 0.7836, 0.5394], ["Zr", 0.6806, 0.9141, 0.65], ["Zr", 0.6566, 0.2519, 0.6123], ["Zr", 0.4067, 0.3486, 0.5474], ["O", 0.7213, 0.7009, 0.8623], ["Zr", 0.8281, 0.8293, 0.559], ["O", 0.9083, 0.5145, 0.6073], ["O", 0.1981, 0.563, 0.851], ["O", 0.2754, 0.4043, 0.7748], ["O", 0.6355, 0.6219, 0.9843], ["O", 0.1252, 0.0955, 0.5899], ["O", 0.7086, 0.418, 0.5796], ["O", 0.1115, 0.244, 0.6693], ["Zr", 0.5188, 0.7655, 0.7498], ["Zr", 0.9178, 0.6296, 0.7256], ["O", 0.6384, 0.8628, 0.7118], ["O", 0.8168, 0.1984, 0.5913], ["O", 0.0069, 0.705, 0.8613], ["Zr", 0.2394, 0.9741, 0.7479], ["O", 0.7977, 0.0514, 0.6734], ["O", 0.5282, 0.226, 0.563], ["Zr", 0.5636, 0.2826, 0.8815], ["O", 0.9686, 0.9592, 0.8698], ["O", 0.0176, 0.3134, 0.5961], ["Zr", 0.3321, 0.8729, 0.6517], ["O", 0.8063, 0.7736, 0.63], ["O", 0.4875, 0.4665, 0.4977], ["O", 0.7168, 0.4033, 0.769], ["Zr", 0.4996, 0.9526, 0.5638], ["O", 0.5719, 0.0999, 0.6484], ["O", 0.5125, 0.786, 0.9429], ["O", 0.0164, 0.3709, 0.7935], ["O", 0.4959, 0.9794, 0.8676], ["O", 0.9984, 0.7633, 0.5611], ["O", 0.8364, 0.4414, 0.8405], ["Zr", 0.5637, 0.8064, 0.8788], ["Zr", 0.0131, 0.8274, 0.6522], ["Zr", 0.255, 0.1594, 0.631], ["Zr", 0.3987, 0.2593, 0.7848], ["O", 0.2602, 0.9756, 0.8174], ["Zr", 0.6067, 0.4694, 0.7173], ["O", 0.8798, 0.8771, 0.9866], ["O", 0.1207, 0.1197, 0.9816], ["O", 0.0251, 0.0069, 0.6781], ["Zr", 0.3843, 0.5098, 0.6454], ["O", 0.2347, 0.1719, 0.7594], ["O", 0.9692, 0.4195, 0.7054], ["Zr", 0.8808, 0.3724, 0.5547], ["O", 0.1716, 0.854, 0.6153], ["O", 0.6491, 0.444, 0.8892], ["O", 0.5656, 0.8489, 0.8045], ["Zr", 0.2316, 0.6455, 0.7169], ["O", 0.1667, 0.1514, 0.8682], ["O", 0.4858, 0.648, 0.8526], ["O", 0.7294, 0.9431, 0.8705], ["O", 0.9802, 0.97, 0.5059], ["Zr", 0.8625, 0.8123, 0.8412], ["Zr", 0.6077, 0.1614, 0.7109], ["Zr", 0.8992, 0.0034, 0.733], ["O", 0.3332, 0.327, 0.6126], ["O", 0.9765, 0.1733, 0.7587], ["Zr", 0.9672, 0.1277, 0.6273], ["O", 0.6194, 0.6317, 0.4692], ["O", 0.4369, 0.5663, 0.7093], ["O", 0.6834, 0.9517, 0.5774], ["O", 0.9426, 0.2333, 0.9443], ["O", 0.1721, 0.821, 0.7028], ["Zr", 0.109, 0.6103, 0.913], ["O", 0.5729, 0.496, 0.645], ["O", 0.7465, 0.1257, 0.7557], ["O", 0.3753, 0.3793, 0.9861], ["O", 0.2177, 0.4657, 0.6829], ["O", 0.3109, 0.6765, 0.6496], ["O", 0.2838, 0.9877, 0.9401], ["O", 0.7335, 0.0372, 0.9584], ["O", 0.1291, 0.1267, 0.4693], ["Zr", 0.6674, 0.5356, 0.8283], ["O", 0.0862, 0.5937, 0.7591], ["Zr", 0.007, 0.5413, 0.8233], ["O", 0.2891, 0.2846, 0.503], ["Zr", 0.0568, 0.0763, 0.8268], ["O", 0.4176, 0.5273, 0.5755], ["O", 0.7756, 0.8041, 0.4953], ["Zr", 0.3218, 0.0506, 0.8764], ["O", 0.9111, 0.8113, 0.7125], ["O", 0.6977, 0.6706, 0.5663], ["O", 0.5088, 0.8503, 0.6285], ["O", 0.0634, 0.9585, 0.7696], ["O", 0.7326, 0.2278, 0.9061], ["Zr", 0.5385, 0.6283, 0.5387], ["Zr", 0.3547, 0.5512, 0.8186], ["O", 0.8022, 0.2861, 0.5005], ["Zr", 0.8389, 0.0754, 0.906], ["O", 0.9026, 0.1805, 0.8477], ["Zr", 0.049, 0.4408, 0.6481], ["O", 0.7604, 0.575, 0.6927], ["O", 0.4659, 0.0035, 0.501], ["O", 0.3334, 0.6849, 0.774], ["O", 0.9395, 0.9577, 0.5983], ["O", 0.0406, 0.6376, 0.6693], ["O", 0.4997, 0.0929, 0.7645], ["O", 0.8158, 0.4721, 0.9632], ["O", 0.8132, 0.9263, 0.7898], ["O", 0.8671, 0.648, 0.7923], ["Zr", 0.8376, 0.277, 0.7938], ["O", 0.0268, 0.7094, 0.9584], ["Zr", 0.8427, 0.3793, 0.9089], ["Zr", 0.1093, 0.9094, 0.5538], ["O", 0.5018, 0.2262, 0.9421], ["O", 0.1212, 0.6315, 0.4687], ["O", 0.2407, 0.548, 0.9517], ["O", 0.6882, 0.3064, 0.6774]]}, "structure_after_r2scan": {"lattice_angstrom": [[10.88, 0.0, 0.0], [0.0, 10.88, 0.0], [0.0, 0.0, 29.822]], "sites_fractional": [["Si", 0.0215, 0.0194, 0.4578], ["Si", 0.2271, 0.2289, 0.4571], ["Si", 0.0181, 0.5235, 0.4603], ["Si", 0.2138, 0.7432, 0.4609], ["Si", 0.5228, 0.0343, 0.4547], ["Si", 0.7422, 0.2301, 0.4564], ["Si", 0.5224, 0.5175, 0.4476], ["Si", 0.7261, 0.7365, 0.4508], ["Si", 0.1212, 0.3773, 0.4141], ["Si", 0.3732, 0.1304, 0.4108], ["Si", 0.1213, 0.8774, 0.4101], ["Si", 0.3677, 0.635, 0.4144], ["Si", 0.6353, 0.3724, 0.4093], ["Si", 0.8787, 0.1227, 0.4114], ["Si", 0.6177, 0.8807, 0.4096], ["Si", 0.8764, 0.6252, 0.412], ["Si", 0.0006, 0.2518, 0.3658], ["Si", 0.2519, 0.9998, 0.3651], ["Si", 0.9981, 0.7511, 0.3648], ["Si", 0.2495, 0.5006, 0.3671], ["Si", 0.5002, 0.2523, 0.3647], ["Si", 0.7521, 0.9996, 0.365], ["Si", 0.4955, 0.7511, 0.3652], ["Si", 0.7549, 0.5017, 0.3643], ["Si", 0.125, 0.125, 0.3192], ["Si", 0.375, 0.375, 0.3192], ["Si", 0.125, 0.625, 0.3192], ["Si", 0.375, 0.875, 0.3192], ["Si", 0.625, 0.125, 0.3192], ["Si", 0.875, 0.375, 0.3192], ["Si", 0.625, 0.625, 0.3192], ["Si", 0.875, 0.875, 0.3192], ["Si", 0.0, 0.0, 0.2736], ["Si", 0.25, 0.25, 0.2736], ["Si", 0.0, 0.5, 0.2736], ["Si", 0.25, 0.75, 0.2736], ["Si", 0.5, 0.0, 0.2736], ["Si", 0.75, 0.25, 0.2736], ["Si", 0.5, 0.5, 0.2736], ["Si", 0.75, 0.75, 0.2736], ["Si", 0.125, 0.375, 0.228], ["Si", 0.375, 0.125, 0.228], ["Si", 0.125, 0.875, 0.228], ["Si", 0.375, 0.625, 0.228], ["Si", 0.625, 0.375, 0.228], ["Si", 0.875, 0.125, 0.228], ["Si", 0.625, 0.875, 0.228], ["Si", 0.875, 0.625, 0.228], ["Si", 0.0, 0.25, 0.1824], ["Si", 0.25, 0.0, 0.1824], ["Si", 0.0, 0.75, 0.1824], ["Si", 0.25, 0.5, 0.1824], ["Si", 0.5, 0.25, 0.1824], ["Si", 0.75, 0.0, 0.1824], ["Si", 0.5, 0.75, 0.1824], ["Si", 0.75, 0.5, 0.1824], ["Si", 0.125, 0.125, 0.1368], ["Si", 0.375, 0.375, 0.1368], ["Si", 0.125, 0.625, 0.1368], ["Si", 0.375, 0.875, 0.1368], ["Si", 0.625, 0.125, 0.1368], ["Si", 0.875, 0.375, 0.1368], ["Si", 0.625, 0.625, 0.1368], ["Si", 0.875, 0.875, 0.1368], ["Si", 0.0066, 0.996, 0.092], ["Si", 0.2468, 0.2499, 0.0891], ["Si", 0.003, 0.4958, 0.0901], ["Si", 0.2542, 0.7484, 0.0897], ["Si", 0.499, 0.9992, 0.0898], ["Si", 0.7508, 0.2487, 0.0912], ["Si", 0.501, 0.499, 0.0911], ["Si", 0.7485, 0.751, 0.0934], ["Si", 0.1179, 0.37, 0.0393], ["Si", 0.3737, 0.1228, 0.0434], ["Si", 0.1323, 0.8747, 0.0438], ["Si", 0.3818, 0.6261, 0.0432], ["Si", 0.6231, 0.3692, 0.0456], ["Si", 0.8785, 0.1203, 0.0485], ["Si", 0.6225, 0.8678, 0.0456], ["Si", 0.8761, 0.6282, 0.0498], ["Si", 0.0107, 0.2099, 0.9954], ["Si", 0.2344, 0.0183, 0.996], ["Si", 0.9798, 0.7696, 0.0042], ["Si", 0.2758, 0.4789, 0.0012], ["Si", 0.4774, 0.2673, 0.9986], ["Si", 0.7748, 0.9718, 0.0072], ["Si", 0.5341, 0.7227, 0.9958], ["Si", 0.7359, 0.5178, 0.0075], ["O", 0.9634, 0.4722, 0.5075], ["O", 0.2836, 0.0333, 0.6836], ["O", 0.5057, 0.2969, 0.7378], ["O", 0.3879, 0.849, 0.7224], ["O", 0.5789, 0.5655, 0.7771], ["Zr", 0.7549, 0.5584, 0.6233], ["O", 0.4902, 0.3972, 0.8325], ["O", 0.6322, 0.1321, 0.4667], ["O", 0.3575, 0.9982, 0.5985], ["O", 0.0062, 0.4623, 0.9003], ["O", 0.378, 0.2016, 0.8627], ["Zr", 0.6315, 0.0004, 0.8108], ["O", 0.2251, 0.8246, 0.5071], ["O", 0.5908, 0.1775, 0.8287], ["Zr", 0.1341, 0.2988, 0.7399], ["O", 0.4705, 0.7743, 0.5411], ["Zr", 0.6812, 0.8615, 0.6533], ["Zr", 0.6463, 0.2688, 0.6177], ["Zr", 0.402, 0.3525, 0.5474], ["O", 0.7046, 0.6774, 0.864], ["Zr", 0.8366, 0.8303, 0.5582], ["O", 0.9186, 0.5024, 0.609], ["O", 0.1901, 0.5442, 0.8504], ["O", 0.2842, 0.378, 0.7791], ["O", 0.6366, 0.6148, 0.9864], ["O", 0.1461, 0.0896, 0.5908], ["O", 0.7145, 0.4225, 0.5757], ["O", 0.1315, 0.2343, 0.6674], ["Zr", 0.5094, 0.7248, 0.7492], ["Zr", 0.9112, 0.6231, 0.7268], ["O", 0.6387, 0.7583, 0.7046], ["O", 0.8173, 0.2071, 0.6025], ["O", 0.9975, 0.6866, 0.86], ["Zr", 0.2466, 0.965, 0.7513], ["O", 0.7255, 0.0066, 0.6889], ["O", 0.5262, 0.2373, 0.5648], ["Zr", 0.5562, 0.2727, 0.886], ["O", 0.9547, 0.9215, 0.8776], ["O", 0.0296, 0.3065, 0.5934], ["Zr", 0.3294, 0.8618, 0.6541], ["O", 0.83, 0.7577, 0.6308], ["O", 0.4831, 0.4679, 0.4984], ["O", 0.7302, 0.3872, 0.7731], ["Zr", 0.5065, 0.9404, 0.5648], ["O", 0.5119, 0.1551, 0.6509], ["O", 0.5083, 0.7761, 0.9456], ["O", 0.0308, 0.3531, 0.7929], ["O", 0.481, 0.9559, 0.8659], ["O", 0.0041, 0.7602, 0.5627], ["O", 0.8503, 0.4111, 0.8427], ["Zr", 0.5461, 0.7855, 0.8799], ["Zr", 0.0111, 0.8237, 0.6522], ["Zr", 0.2876, 0.151, 0.6319], ["Zr", 0.4109, 0.2345, 0.7933], ["O", 0.2483, 0.9587, 0.823], ["Zr", 0.6208, 0.4401, 0.7194], ["O", 0.8804, 0.8751, 0.9881], ["O", 0.1228, 0.1151, 0.9846], ["O", 0.988, 0.0049, 0.6762], ["Zr", 0.3931, 0.5011, 0.6473], ["O", 0.2439, 0.1541, 0.7619], ["O", 0.9849, 0.4045, 0.7035], ["Zr", 0.8853, 0.3634, 0.5537], ["O", 0.1706, 0.8468, 0.617], ["O", 0.6611, 0.4287, 0.8921], ["O", 0.5698, 0.8253, 0.801], ["Zr", 0.2115, 0.6407, 0.7159], ["O", 0.1463, 0.1092, 0.8811], ["O", 0.4411, 0.6518, 0.8584], ["O", 0.7172, 0.927, 0.8713], ["O", 0.9821, 0.9615, 0.5068], ["Zr", 0.8456, 0.7863, 0.8428], ["Zr", 0.5958, 0.1407, 0.7118], ["Zr", 0.8914, 0.9969, 0.7363], ["O", 0.3237, 0.335, 0.6122], ["O", 0.9707, 0.1739, 0.7456], ["Zr", 0.9868, 0.1306, 0.623], ["O", 0.6221, 0.6269, 0.4694], ["O", 0.4715, 0.5543, 0.7046], ["O", 0.6871, 0.9365, 0.584], ["O", 0.9358, 0.2174, 0.9464], ["O", 0.1671, 0.8214, 0.7039], ["Zr", 0.1099, 0.6034, 0.9136], ["O", 0.5854, 0.4434, 0.6446], ["O", 0.742, 0.1127, 0.7643], ["O", 0.3762, 0.3742, 0.9876], ["O", 0.2281, 0.4595, 0.6866], ["O", 0.3129, 0.6672, 0.654], ["O", 0.2928, 0.978, 0.9478], ["O", 0.7295, 0.0318, 0.9603], ["O", 0.1279, 0.1219, 0.4722], ["Zr", 0.682, 0.5068, 0.8294], ["O", 0.0744, 0.5897, 0.7615], ["Zr", 0.0078, 0.5212, 0.8246], ["O", 0.2857, 0.2818, 0.504], ["Zr", 0.0585, 0.0225, 0.836], ["O", 0.4339, 0.5285, 0.5793], ["O", 0.7713, 0.7984, 0.4971], ["Zr", 0.3169, 0.0384, 0.8837], ["O", 0.9081, 0.8024, 0.7141], ["O", 0.6995, 0.6727, 0.5722], ["O", 0.5069, 0.8433, 0.6317], ["O", 0.0626, 0.961, 0.7688], ["O", 0.7359, 0.2094, 0.8968], ["Zr", 0.5506, 0.6219, 0.5388], ["Zr", 0.3519, 0.5285, 0.8198], ["O", 0.8073, 0.269, 0.503], ["Zr", 0.8289, 0.0543, 0.9063], ["O", 0.9063, 0.1391, 0.841], ["Zr", 0.0643, 0.4284, 0.6477], ["O", 0.77, 0.5451, 0.6922], ["O", 0.4714, 0.999, 0.5037], ["O", 0.3271, 0.6506, 0.7696], ["O", 0.9466, 0.9604, 0.5956], ["O", 0.0444, 0.6312, 0.6724], ["O", 0.4866, 0.0634, 0.7638], ["O", 0.8135, 0.4533, 0.9674], ["O", 0.8163, 0.9029, 0.7918], ["O", 0.8505, 0.6195, 0.7941], ["Zr", 0.8592, 0.2584, 0.7913], ["O", 0.0302, 0.7086, 0.9582], ["Zr", 0.8448, 0.3642, 0.9126], ["Zr", 0.1172, 0.9062, 0.5538], ["O", 0.5163, 0.2199, 0.9489], ["O", 0.1244, 0.6256, 0.4725], ["O", 0.2365, 0.5393, 0.9535], ["O", 0.7013, 0.2771, 0.6863]]}, "definitions": "The barrier for holes is the channel's valence edge less the insulator's, and that for electrons is the insulator's conduction edge less the channel's. By our own rule, the glass's valence edge passes over one filled level for every 20 anions, which in oxides usually puts it 0.2 to 0.7 eV under the highest, and with nitrogen can put it further. Its conduction edge passes over up to as many empty levels that are spread over fewer than ten atoms.", "run_times": ["r²SCAN and HSE06 on the channel's crystal in our DFT code (8 atoms): 26 s on 16 vCPUs (Intel Xeon).", "melt, quench and vibrations of the glass with PET-MAD, 6 runs (99 atoms): 888 to 1,535 s each on 4 vCPUs (AMD EPYC, Intel Xeon).", "r²SCAN relaxation of the glass in our DFT code, 6 runs (99 atoms): 70 to 394 s each on 16 vCPUs (AMD EPYC, Intel Xeon).", "levels of the glass in our DFT code, once with HSE06 and twice with dielectric-dependent PBE0, 6 runs (99 atoms): 195 to 486 s each on 16 vCPUs (AMD EPYC, Intel Xeon).", "melt and quench of the insulator on the channel with PET-MAD, 10 runs (215 atoms): 505 to 852 s each on 16 vCPUs (AMD EPYC, Intel Xeon).", "r²SCAN relaxation of the stack in our DFT code, 10 runs (215 atoms): 92 to 251 s each on 16 vCPUs (AMD EPYC, Intel Xeon)."]}